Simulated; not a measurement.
{"formula": "Tm2Co3Si5", "space_group": "C2/c", "property": "magnetic ground state among collinear orders", "method": {"name": "r²SCAN", "program": "our DFT code", "known_error": "On metals of V to Ni other than oxides and halides in our tests, it told rightly whether a magnet has a net moment or is an antiferromagnet in 82 of 96, made strong magnets' net moments 14% too large on average, and gave moments to 13 of 22 that have no magnetic order. Its competing phases and elements may have used one too. Put on one zero, their energies agreed within 0.13 meV per atom in nine of ten, but about one magnetic run in fifty ended in another state."}, "notes": ["The moments are spins alone, and a site's is that within a sphere whose radius is about 0.4 of its atom's shortest bond.", "A label such as Co1 counts that element's sites, in the structure's order.", "Moments that are too large can reverse the polarisation's sign, as they do in iron.", "Tm is calculated as trivalent, with its 4f electrons held in the core, so their moment and levels are left out. Its PAW file is pslibrary's, regenerated with an added f projector that was set by agreement with VASP.", "In our tests r²SCAN made most magnetic metals' net moments too large, a few by over half. A weak moment can be several times too large, and even a large one may not be real."], "caution": "Some of these results are doubtful; see the notes after them.", "values": {"magnetic_order_without_4f_moments": "ferromagnetic", "kind_of_order_is_decided_in_this_method": false, "net_moment_without_4f_moments_μB_per_formula_unit": 0.63, "magnetisation_without_4f_moments_T": 0.051, "site_moments_without_4f_moments_μB": {"Co1": 0.55, "Co2": 0.1}, "spin_polarisation_at_fermi_level_percent_without_4f_moments": -2, "list_of_orders_from_another_structure_or_filling": [{"order": "parallel spins", "energy_meV_per_magnetic_atom": 0}, {"order": "spins opposed in none of the Co–Co pairs at 2.73 Å and half at 7.29 Å", "energy_meV_per_magnetic_atom": 3.1}, {"order": "spins opposed in none of the Co–Co pairs at 2.73 Å and all at 7.29 Å", "energy_meV_per_magnetic_atom": 8.4}, {"order": "spins opposed in half of the Co–Co pairs at 2.73 Å and none at 7.29 Å (0.4 μB on Co)", "energy_meV_per_magnetic_atom": 27}]}, "structure": {"cell": {"a": 10.591, "b": 11.284, "c": 5.427, "beta": 118.5}, "sites": [["Tm", "8f", 0.233, 0.1367, 0.235], ["Co", "4e", 0, 0.5037, 0.25], ["Co", "8f", 0.0988, 0.1387, 0.6274], ["Si", "4e", 0, 0.0121, 0.25], ["Si", "4e", 0, 0.2703, 0.25], ["Si", "4e", 0, 0.7138, 0.25], ["Si", "8f", 0.1638, 0.4014, 0.1657]], "relaxed_in": "r²SCAN", "starting_structure": "a calculated one from the Materials Project"}, "ground_state": {"method": "r²SCAN", "program": "our DFT code", "energy_above_hull_meV_per_atom": 0}, "notes_on_the_results": {"notes": ["By their coarse meshes of k-points, the list's energies can be several meV off.", "The runs in the list of orders had another structure, spin state or filling of the orbitals than the ground state, so their energies don't measure the coupling of its spins.", "The polarisation is averaged over about 0.1 eV, and is negative since it favours the minority spin.", "The crystal's relaxation began in space group Ibam with 20 atoms in the primitive cell, and didn't keep that symmetry.", "The magnetic order is undecided, since an order that lay near or below parallel spins in rougher runs has no final run on this structure. The values are for the lowest that has one.", "This is the lowest state found from nine collinear starts. The list's distances and energies, per magnetic atom, are from rougher runs with fewer k-points, on the structure to which parallel spins first relaxed. With the full k-points, and relaxed only where that promised a gain, the best other state of short period lies 67 meV per magnetic atom higher. An order that turns over less often, as with two layers up and two down, lies closer to parallel spins, at +35 meV per magnetic atom with the full k-points, but isn't counted as the best other state. The list leaves out further states, from +29 up. The atoms that count as magnetic here are 1/3 of the Co.", "Parallel spins gain 63 meV per magnetic atom by a distortion that changes the crystal's symmetry, to which an opposed order led.", "Another order, which lay 3.1 meV per magnetic atom above parallel spins in the rougher runs, has no final run on this state's structure. So their lead may be smaller."]}}